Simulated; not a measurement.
{"formula": "Rb3KMn2Cl9", "space_group": "P-3m1", "property": "magnetic ground state among collinear orders", "method": {"name": "r²SCAN+U+rVV10 (U = 1.7 eV on Mn)", "program": "dft", "known_error": "On oxides and halides with a U in our tests, it told rightly whether a magnet has a net moment or is an antiferromagnet in 158 of 184, missed measured ordered moments by 0.3 μB on average, and gave an order to 10 of 11 that really have none. Its competing phases and elements may have used any of our builds. Put on one zero, their energies agreed within 0.13 meV per atom in nine of ten, but about one magnetic run in fifty ended in another state."}, "notes": ["The moments are spins alone, and a site's is that within a sphere whose radius is about 0.4 of its atom's shortest bond.", "The polarisation is averaged over about 0.1 eV."], "caution": "Some of these results are doubtful; see the notes after them.", "structure": {"cell": {"a": 7.092, "c": 9.76}, "sites": [["Rb", "1a", 0, 0, 0], ["Rb", "2d", "1/3", "2/3", 0.2845], ["K", "1b", 0, 0, 0.5], ["Mn", "2d", "1/3", "2/3", 0.8453], ["Cl", "3e", 0.5, 0, 0], ["Cl", "6i", 0.1707, 0.8293, 0.7129]], "relaxed_in": "r²SCAN+U+rVV10 (U = 1.7 eV on Mn)", "starting_structure": "a calculated one from the Alexandria database"}, "values": {"magnetic_order": "ferromagnetic", "kind_of_order_is_decided_in_this_method": false, "net_moment_μB_per_formula_unit": 9.0, "magnetisation_T": 0.25, "site_moments_μB": {"Mn": 4.16}, "spin_polarisation_at_fermi_level_percent": 100, "whole_band_gap_of_the_insulating_spin_eV": 4.45, "list_of_orders": [{"order": "parallel spins", "energy_meV_per_magnetic_atom": 0}, {"order": "spins opposed in none of the Mn–Mn pairs at 5.09 Å and all at 7.89 Å", "energy_meV_per_magnetic_atom": 0.5}, {"order": "spins opposed in 1/6 of the Mn–Mn pairs at 5.09 Å and 1/3 at 7.89 Å", "energy_meV_per_magnetic_atom": 29}, {"order": "spins opposed in 1/3 of the Mn–Mn pairs at 5.09 Å and 2/3 at 7.89 Å", "energy_meV_per_magnetic_atom": 63}, {"order": "spins opposed in all of the Mn–Mn pairs at 5.09 Å and none at 7.89 Å", "energy_meV_per_magnetic_atom": 188}]}, "ground_state": {"method": "r²SCAN+U+rVV10", "program": "dft", "energy_above_hull_meV_per_atom": 38}, "notes_on_the_results": {"notes": ["By their coarse meshes of k-points, the list's energies can be several meV off.", "The magnetic order is undecided, since the lowest states are too close to rank with confidence. One of them has opposed spins and no net moment, and the values are for another. The pairs that Cl bridges at over 140° are Mn–Cl–Mn at 5.09 Å (180°).", "This is the lowest state found from nine collinear starts. The list's distances and energies, per Mn, are from rougher runs with fewer k-points, on the structure relaxed from parallel spins. With the full k-points, and relaxed only where that promised a gain, the best other state lies 0.6 meV per Mn higher. The list leaves out further states, from +65 up.", "The electrons with a U may settle in several states, and this is the lowest that a search found in this cell.", "The ground state's Fermi level lies about 0.2 eV below a gap of about 3.2 eV, with 1 hole between them for every 15 atoms. It is a half-metal, with its gap in the minority spin.", "The crystal comes out as a metal with its U, which suits insulators: a U favours moments, and an order of charges or orbitals that would open a gap can be missed."]}}